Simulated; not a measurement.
{"formula": "RhPt3Sb8", "space_group": "R-3", "property": "Mössbauer parameters", "of": {"nucleus": "121Sb"}, "method": {"name": "r²SCAN", "program": "dft", "known_error": "In our tests its isomer shifts missed 16 measured ones by 0.5 mm/s on average, and its quadrupole couplings missed 83 measured ones of various elements, three of them Sb's, by 10% in the median."}, "notes": ["The parameters are for atoms at rest. Velocities are for the γ ray of 37.13 keV. The coupling is eQVzz, for the ground level's tabulated quadrupole moment Q of −543 mb (Stone, IAEA, INDC(NDS)-0833, 2021). A site's number counts its element's sites in the structure's order.", "The isomer shift is against InSb, from the density at the nucleus by a straight line that is fitted to the measured shifts of 16 sites. In our tests that line put InSb itself at +0.47 mm/s, and not at zero. How well it ranks similar crystals hasn't been tested.", "Spin–orbit coupling is left out, which can move the gradients at and beside Pt and Sb. In our tests it moved some heavy elements' by next to nothing, and Bi's in Bi₂Se₃ by over half."], "values": {"sites": {"Sb1": {"isomer_shift_mm_per_s": -0.34, "quadrupole_coupling_mm_per_s": -1.96, "Vzz_1e21_V_per_m2": 4.47, "asymmetry": 0, "Vzz_axis": "along c (towards a neighbouring Sb)"}, "Sb2": {"isomer_shift_mm_per_s": -0.41, "quadrupole_coupling_mm_per_s": 3.89, "Vzz_1e21_V_per_m2": -8.88, "asymmetry": 0.44, "Vzz_axis": "towards a neighbouring Rh"}}, "mean_isomer_shift_mm_per_s": -0.39}, "structure": {"cell": {"a": 9.182, "c": 11.209}, "sites": [["Rh", "3a", 0, 0, 0], ["Pt", "9e", 0.5, 0, 0], ["Sb", "6c", 0, 0, 0.3751], ["Sb", "18f", 0.0009, 0.2469, 0.8773]], "relaxed_in": "r²SCAN", "starting_structure": "a guess, made by putting other elements into another crystal's structure, and relaxing or resizing it with learned potentials"}, "ground_state": {"method": "r²SCAN", "program": "dft", "energy_above_hull_meV_per_atom": 23, "magnetic_order": "none"}, "notes_on_the_results": {"notes": ["By Löwdin's projections, Sb1's valence shell holds 1.71 s and 3.27 p electrons, of which the p orbital along the axis of Vzz holds 1.00 electrons, and the two across it 1.14 each on average; Sb2's valence shell holds 1.70 s and 3.27 p electrons, of which the p orbital along the axis of Vzz holds 1.15 electrons, and the two across it 1.06 each on average. These counts move charge from anions to cations, so they compare only between sites with like neighbours, and to about 0.03 electron. In our tests an imbalance of under 0.2 electron followed the gradient poorly. In a few test crystals an s electron was worth about −19 mm/s of shift, and a p electron +1."]}, "run_times": {"this_property": ["r²SCAN single point with electric field gradients, 2 runs (12 atoms): 11 s (432 k-points) and 17 s (686 k-points) on 16 vCPUs (AMD EPYC).", "r²SCAN single point (12 atoms, 432 k-points): 20 s on 16 vCPUs (AMD EPYC).", "Together these used 13 vCPU-minutes."]}}